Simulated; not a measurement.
{"formula": "Li16Ta2ON8", "space_group": "R-3", "property": "relaxed structure and formation energy", "method": {"name": "r²SCAN", "program": "dft", "known_error": "On compounds other than oxides and halides in our tests, it missed measured formation enthalpies by 0.06 eV per atom and volumes by 1.6% on average. Its competing phases and elements may have used any of our builds. Put on one zero, their energies agreed within 0.13 meV per atom in nine of ten, but about one magnetic run in fifty ended in another state."}, "notes": ["A learned potential took the relaxation's first steps, and DFT finished it. No distortion of lower symmetry was looked for, except any that an order of spins or orbitals brings, so the crystal may be unstable against one.", "The values with spin–orbit coupling rest on a further run, with no atom moved. All the others leave it out.", "The hull is built from a list of measured and predicted phases of these elements, in the same method. Most of those were relaxed by a learned potential and then loosely by DFT, which in a few left the potential's cell as it was.", "In our tests the cohesive energies of 22 transition metals missed by 0.4 eV per atom on average, and a compound carries its elements' errors in proportion.", "A label such as Li1 counts that element's sites, in the structure's order.", "The formation energy is relative to bcc Li, bcc Ta, O₂ molecules and N₂ molecules.", "Our list of phases has no other structure of this formula, so none was compared.", "The gap in r²SCAN is typically 20 to 30% too narrow, by our tests."], "structure": {"cell": {"a": 5.939, "c": 25.298}, "sites": [["Li", "6c", 0, 0, 0.0775], ["Li", "6c", 0, 0, 0.4174], ["Li", "18f", 0.0076, 0.3676, 0.3097], ["Li", "18f", 0.0239, 0.3898, 0.8085], ["Ta", "6c", 0, 0, 0.2494], ["O", "3a", 0, 0, 0], ["N", "6c", 0, 0, 0.3265], ["N", "18f", 0.0011, 0.3119, 0.2246]], "relaxed_in": "r²SCAN", "before_relaxation": {"source": "a calculated one from the Materials Project", "space_group": "R-3", "cell": {"a": 6, "c": 25.566}, "sites": [["Li", "6c", 0, 0, 0.0777], ["Li", "6c", 0, 0, 0.4174], ["Li", "18f", 0.0079, 0.3668, 0.3096], ["Li", "18f", 0.0241, 0.3896, 0.8085], ["Ta", "6c", 0, 0, 0.2493], ["O", "3a", 0, 0, 0], ["N", "6c", 0, 0, 0.3262], ["N", "18f", 0.0014, 0.3116, 0.2246]]}}, "values": {"formation_energy_eV_per_atom": -1.057, "energy_above_hull_meV_per_atom": 0, "cohesive_energy_eV_per_atom": 4.11, "band_gap_eV": 3.95, "gap_is_direct": false, "least_direct_gap_eV": 4.04, "density_g_per_cm3": 3.87, "volume_Å3_per_atom": 9.54, "magnetic_order": "none", "formation_energy_with_spin_orbit_eV_per_atom": -1.057, "band_gap_with_spin_orbit_eV": 3.94, "least_direct_gap_with_spin_orbit_eV": 4.02, "dimensions_of_bonding": 3, "is_polar": false, "nearest_neighbours_Å": {"Ta–N": 1.95, "Li–O": 1.96, "Li–N": 2.01}, "neighbours": {"Li1": "1 O at 1.96 Å and 3 N at 2.20 Å [LiON₃ tetrahedron]", "Li2 and Li4": "4 N at 2.03 to 2.32 Å [LiN₄ tetrahedron, uneven bonds, angles 91 to 120°]", "Li3": "3 N (1 at 2.01, 1 at 2.18 and 1 at 2.20 Å) and 1 O at 2.02 Å [LiN₃O tetrahedron, angles 93 to 117°]", "Ta": "4 N at 1.95 Å [TaN₄ tetrahedron]", "O": "8 Li (2 at 1.96 and 6 at 2.02 Å) [OLi₈ cube]", "N1 and N2": "1 Ta at 1.95 Å and 7 Li at 2.01 to 2.32 Å [distorted NTaLi₇ cube]"}, "shortest_distances_of_other_pairs_Å": {"Li–Li": 2.27, "Li–Ta": 2.65}, "lowest_mixture_of_other_formulas": [{"formula": "Li7TaN4", "space_group": "Pa-3", "share_of_atoms": 0.889, "formation_energy_eV_per_atom": -0.936, "structure_is_from": "the Materials Project"}, {"formula": "Li2O", "space_group": "Fm-3m", "share_of_atoms": 0.111, "formation_energy_eV_per_atom": -1.982, "structure_is_from": "the Materials Project"}], "energy_above_that_mixture_meV_per_atom": -5}, "notes_on_the_results": {"notes": ["Through its 0 to 1 O and 3 to 4 N, each Li shares edges with 5 to 6 Li and 0 to 1 Ta, and corners with 12 to 15 Li (Li–O/N–Li 93 to 180°) and 1 to 4 Ta. Through its 4 N, Ta shares edges with 6 Li, and corners with 16 Li.", "The relaxed crystal is itself among the listed phases, one from the Materials Project, and the Materials Project or the COD lists a sample in its space group.", "No moments survive from a start with parallel spins.", "The band gap is indirect, from a point near k = (0.51, −0.25, 1.35) to the zone-boundary point k = (0, 0.5, 1). The least direct gap lies at a point near k = (0, 0.48, 1.16). Here k is in the reciprocal axes of the conventional cell."]}, "run_times": {"relaxation_and_ground_state": ["r²SCAN single point, 2 runs (27 atoms): 6 s (25 k-points) and 14 s (49 k-points, spin-polarised) on 4 vCPUs (AMD EPYC).", "r²SCAN single point (27 atoms, 196 k-points): 7 s on 16 vCPUs (AMD EPYC).", "r²SCAN relaxation (27 atoms, 49 k-points, 6 steps): 7 s on 16 vCPUs (AMD EPYC).", "r²SCAN single point with band energies, 3 runs (27 atoms, 49 k-points): from 6 s to 11 s (both of those: bands at 52 k-points) on 16 vCPUs (AMD EPYC), summing to 25 s.", "r²SCAN+SOC single point with band energies (27 atoms, 25 k-points, bands at 12 k-points): 8 s on 16 vCPUs (AMD EPYC).", "Together these used 14 vCPU-minutes."]}}